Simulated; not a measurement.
{"formula": "Ta2PdSe6", "space_group": "C2/m", "property": "Seebeck coefficient against doping and temperature", "of": {"carriers": "electrons"}, "method": {"name": "Boltzmann equation at a constant relaxation time, on HSE06's bands with spin–orbit coupling, as our own script fitted them to its levels and r²SCAN's", "program": "The DFT code and BoltzTraP2 26.3.1", "known_error": "In our tests on five undoped semimetals at 300 K, it had the wrong sign in two, and missed the measured coefficients by 8 to 79 μV/K, while it gave another, Fe₂VAl, a false gap of about 1 eV. In later tests with the DFT code on ScAs and WSi₂, whose bands overlap by over 1 eV, it had the right signs, and missed their small coefficients by up to 7 μV/K. Our only test on a doped crystal whose bands overlap by over 0.1 eV in r²SCAN was Cu₃SbSe₄, which is really a semiconductor, and there it missed measured coefficients by up to 370 μV/K."}, "notes": ["BoltzTraP2 interpolated the bands from 547 k-points that symmetry leaves distinct, and misses further points near the edges by about 5 meV.", "Each mass is that of one parabolic band with as many electrons and the same conductivity or Seebeck coefficient. Those are of the electrons alone, and count the undoped crystal's own among them.", "While one sign of carrier conducts, the coefficient depends on how the relaxation time changes with energy, and not on its length. The second set of values has scattering in proportion to the density of states, which in doped crystals missed measurements by more, nearly always falling short, and sometimes had the wrong sign. Among undoped semimetals it had the measured sign in CoSi, NbP, NbAs, TaAs and ScAs, but on r²SCAN's bands not in Fe₂VAl.", "Doping only moves the Fermi level in the static crystal's bands, which is crude at 10²¹ per cm³. Phonon drag and polarons are left out, and whether the crystal can be so doped or so heated isn't calculated."], "caution": "Some of these results are doubtful; see the notes after them.", "values": {"net_doping_per_cm3": [1e+18, 1e+19, 1e+20, 1e+21], "seebeck_coefficient_microvolt_per_K": {"300 K": [-12, -12, -14, -11], "600 K": [-12, -12, -15, -19], "900 K": [-10, -10, -13, -24]}, "seebeck_coefficient_with_scattering_by_density_of_states_microvolt_per_K": {"300 K": [34, 32, 17, -20], "600 K": [62, 61, 51, -17], "900 K": [68, 68, 63, 4]}, "seebeck_coefficient_by_axis_microvolt_per_K": {"best conducting": {"300 K": [-10, -10, -12, -10], "600 K": [-8, -8, -11, -18], "900 K": [-5, -5, -8, -21]}, "second": {"300 K": [-32, -32, -29, -16], "600 K": [-55, -54, -52, -31], "900 K": [-69, -69, -67, -44]}, "third": {"300 K": [-29, -30, -36, -34], "600 K": [-65, -66, -69, -66], "900 K": [-91, -91, -94, -91]}}, "conductivity_over_relaxation_time_1e18_per_ohm_m_s": {"300 K": [62, 62, 63, 84], "600 K": [65, 65, 66, 83], "900 K": [69, 69, 70, 82]}, "conductivity_over_relaxation_time_by_axis_1e18_per_ohm_m_s": {"best conducting": {"300 K": [170, 170, 170, 230], "600 K": [180, 180, 180, 220], "900 K": [190, 190, 190, 220]}, "second": {"300 K": [14, 15, 15, 23], "600 K": [14, 14, 15, 22], "900 K": [14, 14, 15, 22]}, "third": {"300 K": [1.2, 1.2, 1.2, 2.8], "600 K": [1.3, 1.3, 1.4, 2.9], "900 K": [1.5, 1.5, 1.6, 3.1]}}, "undoped_seebeck_coefficient_microvolt_per_K": {"300 K": -12, "600 K": -12, "900 K": -10}, "undoped_seebeck_coefficient_with_scattering_by_density_of_states_microvolt_per_K": {"300 K": 34, "600 K": 62, "900 K": 68}, "undoped_seebeck_coefficient_by_axis_microvolt_per_K": {"best conducting": {"300 K": -10, "600 K": -8, "900 K": -5}, "second": {"300 K": -32, "600 K": -55, "900 K": -69}, "third": {"300 K": -29, "600 K": -65, "900 K": -91}}, "undoped_conductivity_over_relaxation_time_1e18_per_ohm_m_s": {"300 K": 62, "600 K": 65, "900 K": 69}, "undoped_conductivity_over_relaxation_time_by_axis_1e18_per_ohm_m_s": {"best conducting": {"300 K": 170, "600 K": 180, "900 K": 190}, "second": {"300 K": 14, "600 K": 14, "900 K": 14}, "third": {"300 K": 1.2, "600 K": 1.3, "900 K": 1.5}}, "undoped_carriers_of_each_sign_per_cm3": {"300 K": 3.2e+20, "600 K": 3.5e+20, "900 K": 4e+20}, "fermi_level_above_the_conduction_band_bottom_eV": {"300 K": [0.06, 0.06, 0.07, 0.2], "600 K": [0.05, 0.05, 0.06, 0.2], "900 K": [0.03, 0.04, 0.05, 0.2]}, "conductivity_mass_in_electron_masses": {"300 K": [0.47, 0.47, 0.47, 0.49], "600 K": [0.48, 0.48, 0.48, 0.51], "900 K": [0.5, 0.5, 0.5, 0.54]}, "seebeck_mass_in_electron_masses": {"300 K": [1.8, 1.8, 1.7, 1.1], "600 K": [1.5, 1.5, 1.5, 1.0], "900 K": [1.3, 1.3, 1.3, 0.97]}, "highest_power_factor_over_relaxation_time_1e10_W_per_m_K2_s": {"300 K": 2.0, "600 K": 3.6, "900 K": 4.6}, "doping_at_that_power_factor_per_cm3": {"300 K": 5e+20, "600 K": 7e+20, "900 K": 1e+21}, "seebeck_coefficient_at_that_power_factor_microvolt_per_K": {"300 K": -17, "600 K": -22, "900 K": -24}, "overlap_of_these_bands_eV": 0.42}, "structure": {"cell": {"a": 12.609, "b": 3.386, "c": 10.506, "beta": 116.42}, "sites": [["Pd", "2a", 0, 0, 0], ["Ta", "4i", 0.3194, 0, 0.709], ["Se", "4i", 0.0082, 0, 0.2386], ["Se", "4i", 0.217, 0, 0.1264], ["Se", "4i", 0.3401, 0, 0.4602]], "relaxed_in": "r²SCAN+rVV10", "starting_structure": "a calculated one from the Materials Project"}, "ground_state": {"method": "r²SCAN+rVV10", "program": "dft", "energy_above_hull_meV_per_atom": 0, "magnetic_order": "none"}, "notes_on_the_results": {"notes": ["The bands are r²SCAN's, corrected by a fit to HSE06's own levels at 66 k-points. Near the edges the fit misses a point that is left out of it by about 29 meV, on average.", "The bands have an overlap of 0.42 eV, against an overlap of 0.33 eV in r²SCAN with spin–orbit coupling. A narrow gap or an overlap can change much with the method, and these results with it. HSE06 was made self-consistent on a thin k-mesh, which can widen a narrow gap by about 0.05 eV.", "Within 0.3 eV of their bottom, the conduction bands have minima at a point near k = (0.18, 0.47, 0.37) (2 valleys) and at a point near k = (0.55, 0, −0.22) (2 valleys, 0.09 eV higher). Here k is in the reciprocal axes of the conventional cell. Near the conduction band's bottom the fit misses one of HSE06's own levels by 28 meV, so a valley there may be only the fit's, and the electrons' masses and coefficients may be well off. Valleys with a barrier of under 15 meV between them count as one.", "If the real crystal has a gap, even HSE06 may leave it too narrow or closed, since the structure was relaxed without one, which can move the bonds that set it.", "The undoped crystal's own electrons and holes change the coefficient by 10 μV/K or more up to 10²¹ per cm³ at 300 K, up to 10²¹ at 600 K and up to 10²¹ at 900 K, and the second set's often at heavier doping and lower temperature too. Those values hang on the overlap, and on giving electrons and holes the same relaxation time.", "The undoped values hang on the overlap, and the coefficient above all on the assumption that electrons and holes have the same relaxation time. At 300, 600 and 900 K the two sets disagree even in its sign, so the bands alone don't settle it.", "The values without an axis are for grains of all orientations side by side. In so low a symmetry the axes are the conductivity's principal ones, which are found anew at each doping and temperature. It can conduct under 5% as well along the third as it does at best, so the coefficient there is of little use, and a few carriers of the other sign can set it.", "The highest power factor is sought among the dopings of 10¹⁷ to 10²¹ per cm³ that give the coefficient the carriers' own sign, and leave the Fermi level within 0.5 eV of the overlap. At 300, 600 and 900 K its coefficient is under 100 μV/K in size, so the carriers' own conduction of heat would leave a poor thermoelectric."]}, "run_times": {"this_property": ["r²SCAN single point (9 atoms, 54 k-points): 8 s on 4 vCPUs (AMD EPYC).", "r²SCAN single point (9 atoms, 432 k-points): 17 s on 16 vCPUs (AMD EPYC).", "r²SCAN single point with band energies, 3 runs (9 atoms, 225 k-points): from 10 s (bands at 73 k-points) to 34 s (bands at 1,020 k-points) on 16 vCPUs (AMD EPYC), summing to 64 s.", "r²SCAN single point with band energies (9 atoms, 225 k-points, bands at 26 k-points): 17 s on 4 vCPUs (AMD EPYC).", "r²SCAN+SOC single point with band energies, 11 runs (9 atoms, 288 k-points): from 29 s (bands at 23 k-points) to 53 s (bands at 88 k-points) on 16 vCPUs, summing to 7.5 min.", "Gaussian-process model of a hybrid's correction to the bands, 5 runs: 1 to 2 s each on 4 vCPUs (AMD EPYC), summing to 8 s.", "HSE06+SOC single point with band energies, 4 runs (9 atoms, 24 k-points, light settings): from 7.7 min to 10 min (both of those: bands at 12 k-points) on 16 vCPUs (AMD EPYC), summing to 37 min.", "BoltzTraP2, band interpolation and Boltzmann transport (9 atoms, 6 bands, 547 irreducible k-points): 36 s on 4 vCPUs (AMD EPYC).", "BoltzTraP2, band interpolation and search for valleys (9 atoms, 6 bands, 547 irreducible k-points): 30 s on 4 vCPUs (AMD EPYC).", "Together these used 12 vCPU-hours."]}}